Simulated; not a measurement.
{"property": "binding energies and charge levels of a defect pair", "host": "crystalline InGaZnO₄, with Ga and Zn ordered in rows", "formula": "InGaZnO4", "space_group": "P2/m", "defect": "Sn on a site of Ga next to Sn on a site of Ga", "symbol": "Sn_Ga–Sn_Ga", "method": "The defects' values and the gaps are calculated by DFT, and not measured. The main ones are the hybrid HSE06's, with PBE0's and r²SCAN's beside them where those were obtained. The program is the DFT code, a plane-wave PAW code, at 420 eV, with one mean-value k-point in each supercell. In every functional the cell is held at r²SCAN's lattice, and the host's sites and the distances between them are r²SCAN's. At each charge r²SCAN relaxed many starts in the small cell (sites, bonds made or broken, spins and random moves), and the best of those in the main cell. HSE06 then relaxed the best few at the charges that might be stable, with further starts where a carrier might settle on one atom. PBE0, whose gap is wider, relaxed HSE06's lowest states again. Charged cells have Kumagai and Oba's correction (Phys. Rev. B 89, 195205), by our own code, with the static permittivity. Band edges are the perfect crystal's in the same functional, a hybrid's from a coarse mesh plus r²SCAN's change to a fine one, and they aren't shifted to the measured gap. As a check of the size, r²SCAN's lowest structures were relaxed again in the large cell. There is no spin–orbit coupling, dispersion term or vibrational energy. Each run's spin is collinear and fixed. Open shells with no net spin were tried only on dangling bonds in a covalent crystal, or where some moments had turned over by themselves. Holes on separate anions were mostly tried only with parallel spins, so their net spin is undecided.", "known_error": "Against 60 measured levels of pairs, most of them in Si and none a deep one in an oxide, this method's HSE06 missed by 0.09 eV on average and by at most 0.42, so close levels or spins may be in the wrong order, and 14 of the 60 came out metastable or at or beyond a band's edge. Against 18 measured binding energies HSE06 missed by 0.21 eV on average and by at most 0.74, nearly always binding too strongly. Other functionals' values weren't checked against measurements. Levels in wide-gap oxides and nitrides are probably less sure, since they move with the share of exact exchange. The large cell moved about 95% of r²SCAN's levels and bindings by 0.09 eV or less, though it tends to move a layered host's further. Searching 61 defects again, with three times the random moves, found a lower state in HSE06 for 5 of them, by 0.2 to 0.5 eV, and at 7 of 183 stable charges.", "definitions": "The two parts are nearest neighbours of their kinds of site, and an interstitial lies beside its partner or on an atom beside it. A binding energy is the separate parts' energy less the pair's, so it's positive where they attract. At a fixed charge the parts share it in the cheapest way that their counted states allow, which may leave a hole (h⁺) or an electron (e⁻) to the crystal. At a given Fermi level each has its own stable charge, and electrons come and go at that level. A neutral defect is the lowest of its neutral state and its charged ones with their carriers given to the crystal, at the band's edge or self-trapped. Each charge has the lowest sites, shape and spin that were found for it, so a level may join states on unlike sites. Levels are thermodynamic. Stable charges, structures and unlabelled values are HSE06's. A level at or just beyond an edge is of a localised state, and may lie inside the real gap, above all where HSE06's is too narrow. Another functional's values are for the same charges, from its own valence band, and may lie outside its own gap. They're left out where no such state was obtained in it, or its lowest isn't counted. A state isn't counted if a carrier has over 30% of its weight spread on the far half of the atoms, so shallow, hydrogen-like levels are missing, and such a donor or acceptor shows as charged across the gap. Nor is one in which the host breaks down at an extreme charge, by joining its anions with more holes than the parts bring or by further atoms leaving their sites, though most that have a milder charge's shape do count, as do most pairs with v_O at +2. Such states weren't searched in full. A state's energy is its cell's less the perfect cell's, with its electrons exchanged at the valence band's top and no reservoir for its atoms. Its nearest atoms are in Å from its middle. An atom's moment is the spin in its share of the cell, which can be a neighbour's dangling bond's. A small v is a vacancy.", "notes_with_values_in_HSE06_unless_they_name_another_method": [], "band_gap_eV": {"HSE06": 2.98, "PBE0": 3.68, "r2SCAN": 1.78}, "binding_energies": {"at_fixed_charge": [{"reaction": "Sn_Ga(+1) + Sn_Ga(+1) → Sn_Ga–Sn_Ga(+2)", "binding_eV": {"HSE06": -0.44, "PBE0": -0.44, "r2SCAN": -0.43, "r2SCAN_in_the_large_cell": -0.43}}], "by_fermi_level_in_HSE06": [{"fermi_level": "the valence band's top", "reaction": "Sn_Ga(+1) + Sn_Ga(+1) → Sn_Ga–Sn_Ga(+2)", "binding_eV": {"HSE06": -0.44}}, {"fermi_level": "mid-gap", "reaction": "Sn_Ga(+1) + Sn_Ga(+1) → Sn_Ga–Sn_Ga(+2)", "binding_eV": {"HSE06": -0.44}}, {"fermi_level": "the conduction band's bottom", "reaction": "Sn_Ga(+1) + Sn_Ga(+1) → Sn_Ga–Sn_Ga(+2)", "binding_eV": {"HSE06": -0.44}}], "between_neutral_defects_in_HSE06": {"binding_eV": {"HSE06": -0.44}, "with_their_carriers_in_the_crystal": ["Sn_Ga–Sn_Ga(+2)", "Sn_Ga(+1)"]}, "further_apart_in_r2SCAN": {"charge": 2, "about": "Some pairings beyond nearest neighbours, on the nearest pair's kinds of site, each relaxed once at its spin, with no search. A negative energy means that it's bound more strongly.", "pairings": [{"sites_apart_Å": 4.51, "energy_above_the_nearest_pair_eV": {"r2SCAN": -0.15}}, {"sites_apart_Å": 4.61, "energy_above_the_nearest_pair_eV": {"r2SCAN": -0.16}}]}}, "stable_charges_in_HSE06": [2], "charge_transition_levels": [], "parts_alone": {"Sn_Ga": {"stable_charges_in_HSE06": [1], "charge_transition_levels": []}}, "states": [{"method": "HSE06", "charge": 2, "stable_for_fermi_levels_eV": [0.0, 2.98], "net_spin_μB": 0, "structure": "One Sn lies on a 5-fold site of Ga, with 5 O at 1.96 to 2.12 Å. One Sn lies on a 5-fold site of Ga, with 5 O at 1.96 to 2.12 Å. Those two atoms are 3.43 Å apart.", "energy_eV": {"HSE06": -4491.516}, "of_which_Kumagai_Oba_correction_eV": 0.848, "nearest_atoms": ["Sn 0.86 -1.49 0.00", "Sn -0.86 1.49 0.00", "O 0.85 2.40 -0.26", "O 2.50 -0.45 -0.26", "O -2.55 2.46 -0.20", "O 0.85 -3.44 -0.19", "O -0.87 -0.50 -0.20", "O -0.85 1.41 2.00", "O 0.80 -1.44 2.00", "O -0.80 1.45 -2.12", "O 0.86 -1.41 -2.12"], "next_state_found": {"method": "HSE06", "higher_by_eV": {"HSE06": 0.12}, "net_spin_μB": 0, "structure": "One Sn lies on a 5-fold site of Ga, with 5 O at 1.97 to 2.16 Å. One Sn lies on a 5-fold site of Ga, with 5 O at 1.97 to 2.16 Å. Those two atoms are 3.20 Å apart."}}, {"method": "HSE06", "charge": 1, "stable_for_fermi_levels_eV": null, "net_spin_μB": 1, "structure": "One Sn lies on a 5-fold site of Ga, with 5 O at 1.97 to 2.14 Å. One Sn lies on a 5-fold site of Ga, with 5 O at 1.97 to 2.14 Å. Those two atoms are 3.42 Å apart. No atom near it has a moment of 0.1 μB.", "energy_eV": {"HSE06": -4488.422}, "of_which_Kumagai_Oba_correction_eV": 0.307}, {"method": "HSE06", "charge": 0, "stable_for_fermi_levels_eV": null, "net_spin_μB": 0, "structure": "One Sn lies on a 5-fold site of Ga, with 5 O at 1.99 to 2.16 Å. One Sn lies on a 5-fold site of Ga, with 5 O at 1.99 to 2.15 Å. Those two atoms are 3.40 Å apart.", "energy_eV": {"HSE06": -4485.089}, "of_which_Kumagai_Oba_correction_eV": 0}], "search": {"charges_tried": [0, 1, 2], "r2SCAN_relaxations_in_the_small_cell": 139, "r2SCAN_relaxations_in_the_main_cell": 9, "HSE06_relaxations": 7}, "host_crystal": {"lattice": "relaxed in r²SCAN", "primitive_cell_Å": ["6.6339 0.0247 0.0277", "-1.6478 2.8541 0.0000", "1.6985 0.9806 8.6079"], "atoms_Å": ["Ga 1.6543 2.8578 0.0470", "In 1.6927 2.8800 5.5759", "Ga 0.0327 1.9216 2.4968", "O 1.6350 2.8467 2.2002", "O 0.0520 1.9327 0.3436", "O 6.6606 1.9428 4.4664", "O 5.0066 0.9878 6.7130", "Zn 1.6929 0.9774 8.5639", "In 5.0097 2.8923 5.5897", "Zn 3.3403 1.9285 2.5878", "O 5.0529 2.9173 2.3209", "O 3.2680 1.8868 0.2505", "O 3.3670 1.9440 4.5695", "O 1.6662 0.9620 6.5822"], "static_permittivity_in_r2SCAN_xx_yy_zz": [9.2, 9.1, 17.2], "supercells": {"small": {"atoms": 84, "nearest_image_Å": 9.9}, "main": {"atoms": 168, "nearest_image_Å": 13.2, "matrix": [[-2, -3, 1], [0, 3, -1], [-1, -3, -1]], "k_point": [0.147, 0.187, -0.292]}, "large": {"atoms": 336, "nearest_image_Å": 17.3}}}, "run_times": ["search of many r²SCAN relaxations, four at a time, in the small cell, 5 runs (84 atoms): 849 to 1,328 s each on 16 vCPUs (AMD EPYC).", "r²SCAN relaxation, in the main cell, 12 runs: 80 to 152 s each on 8 vCPUs (AMD EPYC).", "HSE06 band edges, in the primitive cell (14 atoms): 20 s on 32 vCPUs (AMD EPYC).", "r²SCAN band edges, in the primitive cell, 2 runs (14 atoms): 8 to 75 s each on 32 vCPUs (AMD EPYC).", "HSE06 relaxation, in the main cell, 8 runs: 7 to 12 s each on one H100.", "r²SCAN relaxation, in the large cell: 64 s on 32 vCPUs (AMD EPYC).", "r²SCAN relaxation, in the large cell, 2 runs: 7 to 10 s each on one H100.", "PBE0 relaxation, in the main cell, 3 runs: 7 to 10 s each on one H100.", "PBE0 band edges, in the primitive cell (14 atoms): 19 s on 32 vCPUs (AMD EPYC)."]}